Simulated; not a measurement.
{"formula": "Si3C", "space_group": "P-4m2", "property": "Bader charges", "method": {"name": "r²SCAN, with Bader's analysis of the density", "program": "our DFT code", "known_error": "In our tests on over 100 crystals, our DFT code's and VASP's mean charges of an element differed by 0.01 e in the median, and by about 0.3 e at most, in perchlorates, where our DFT code's match a calculation with all the electrons."}, "notes": ["Sites are numbered by element in the order of the structure's list, and are given only where an element's atoms differ by 0.05 e or more.", "A Bader charge is not an oxidation state: in a salt it's usually smaller, and in an alloy it also counts how the atoms share the space.", "Our own script averages the atoms' charges, and gives any maximum of the density on a bond between two like atoms of a non-metal or metalloid to those atoms.", "Electrons between the atoms, as in an electride, count as an atom's unless the density has a maximum there."], "structure": {"cell": {"a": 3.429, "c": 5}, "sites": [["Si", "1a", 0, 0, 0], ["Si", "2g", 0, 0.5, 0.297], ["C", "1c", 0.5, 0.5, 0.5]], "relaxed_in": "r²SCAN", "starting_structure": "an ordered model of a disordered alloy, made by putting other elements into a structure from the Materials Project or the Crystallography Open Database and relaxing it with the learned potential PET-OMat"}, "values": {"mean_charges_e": {"Si": 0.85, "C": -2.54}, "charges_of_unlike_sites_e": {"Si1": 0.16, "Si2": 1.19}, "mean_basin_volumes_Å3": {"Si": 13.5, "C": 18.3}}, "ground_state": {"method": "r²SCAN", "program": "our DFT code", "energy_above_hull_meV_per_atom": 412, "magnetic_order": "none"}, "run_times": {"this_property": ["Our DFT code, r²SCAN single point with Bader charges (4 atoms, 3,528 k-points): 11 s on 4 vCPUs (AMD EPYC)."]}}